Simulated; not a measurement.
{"formula": "Hg2Cd3SeS4", "space_group": "I-4m2", "property": "point defect", "of": {"defect": "S vacancy", "site": ["S", "4f", 0, 0.5, 0.6455]}, "method": {"name": "r²SCAN+rVV10 supercell at one k-point, searched from several starting structures in PBEsol, corrected for its size, and set against HSE06's band edges", "program": "VASP 6.6.1, with our DFT code for the band edges and the permittivity, and pydefect 0.10.1 for the correction", "known_error": "Seven anion vacancies' levels were 0.6 eV from measured ones on average; formation energies were 0.5 eV off for Schottky and Frenkel pairs, nearly all in halides, and a like calculation of neutral oxygen vacancies was 0.8 eV off."}, "notes": ["Only the nearest neighbours are listed, so longer bonds may be left out."], "caution": "Some of these results are doubtful; see the notes after them.", "structure": {"cell": {"a": 4.186, "c": 29.56}, "sites": [["Hg", "4e", 0, 0, 0.1953], ["Cd", "2a", 0, 0, 0], ["Cd", "4e", 0, 0, 0.4029], ["Se", "2c", 0, 0.5, 0.25], ["S", "4f", 0, 0.5, 0.0486], ["S", "4f", 0, 0.5, 0.6455]], "relaxed_in": "r²SCAN+rVV10", "starting_structure": "a calculated one, made by putting other elements into a structure from the Materials Project or the Crystallography Open Database and relaxing it with the learned potential PET-OMat"}, "values": {"host_band_gap_eV": 1.04, "stable_charges": [2, 0], "further_charges_may_be_stable": true, "transition_levels": [{"charges": "+2/0", "above_valence_band_eV": 0.45, "below_conduction_band_eV": 0.59}], "formation_energy_with_fermi_level_at_valence_band_top_eV": {"+2": 0.27, "0": 1.16}, "formation_energy_with_fermi_level_in_mid_gap_eV": 1.16, "growth_for_these_energies": {"favours_the_defect": "most", "chemical_potentials_from_elements_at_0_K_eV": {"S": -0.48}, "in_equilibrium_with": ["the phases into which the crystal would decompose, in its place", "elemental Hg", "solid HgS from the Materials Project"]}, "opposite_growth": {"chemical_potentials_from_elements_at_0_K_eV": {"S": 0.0}, "in_equilibrium_with": ["the phases into which the crystal would decompose, in its place", "elemental S"], "adds_to_formation_energy_eV": 0.48}}, "ground_state": {"method": "r²SCAN+rVV10", "program": "our DFT code", "energy_above_hull_meV_per_atom": 20, "magnetic_order": "none"}, "notes_on_the_results": {"notes": ["Charges from +2 to 0 were calculated, in a supercell of 90 atoms whose images lie 12.6 Å apart. There, at one mean-value k-point, away from Γ, VASP relaxed nine defect structures with PBEsol, and then, with r²SCAN+rVV10, the best at each charge that the defect held. A relaxation stops, often at its first step in the second functional, once it is predicted to gain under 4 meV more in the first or 8 meV in the second, and that gain is counted. One that runs out of steps may have up to 50 meV left. The size correction (after Kumagai and Oba) uses a static permittivity taken as 11.5 to 13.9 by axis. In our DFT code's perturbation theory with r²SCAN a polar vibration is too near zero in frequency to fix the permittivity, and that vibration is taken as real and very soft. That functional gives this crystal a direct gap of only 0.53 eV, so the permittivity is a rough one, from a coarse k-mesh that avoids the points of high symmetry. Of two sites it is on the one that is lowest at a charge of +2, by 0.59 eV in PBEsol. Its other charges were started only there, and on another site its levels may differ.", "Aligned by the mean electrostatic potential, HSE06's valence-band top lies 0.30 eV below r²SCAN+rVV10's, and its conduction-band bottom 0.26 eV above r²SCAN+rVV10's, whose gap is 0.48 eV with the supercell's settings. These values leave out spin–orbit coupling, which narrows the ground state's gap by 0.04 eV. Unless it is said below, a deep level stays put while those edges move, so its depth changes by that edge's shift.", "The level (+2/0) takes more than one electron at once, and there the charge +1 lies at most 0.45 eV higher (which is what a free hole adds to the charge of 0), so the size of any negative U isn't known.", "At a charge of +2, its 2 nearest Cd (at first 2.54 Å away) move about 0.6 Å outwards, and its 2 nearest Hg (at first 2.56 Å away) move about 0.7 Å outwards. At a charge of 0, one Hg atom nearby moves 1.5 Å towards the site, and then has 2 Cd at 2.96 Å, 1 S at 3.04 Å and 2 Se at 3.11 Å.", "These energies put the crystal 20 meV per atom above its competing phases of other formulas, which is within the functional's error, so it is taken as level with them, which narrows the chemical potentials' range or fixes them.", "No run was made at a negative charge, since the search stops where PBEsol shows no level of the defect's own for more electrons, so such a state isn't ruled out.", "The remaining notes are on the crystal's structure and ground state.", "In r²SCAN+rVV10, a gap as narrow as this crystal's is often half the real one, or less."]}, "run_times": {"this_property": ["Our DFT code, r²SCAN single point, 2 runs (10 atoms): 9 s (49 k-points) and 26 s (243 k-points) on 4 vCPUs (AMD EPYC).", "Our DFT code, r²SCAN single point with band energies, 3 runs (10 atoms): from 12 s (81 k-points, bands at 4 k-points) to 31 s (128 k-points, bands at 74 k-points) on 4 vCPUs (AMD EPYC), summing to 60 s.", "Our DFT code, HSE06 single point with band energies (10 atoms, 81 k-points, bands at 1 k-point): 2.1 min on 16 vCPUs (AMD EPYC).", "Our DFT code, r²SCAN DFPT permittivity and Born charges with their ground state (10 atoms, 49 k-points): 16 min on 4 vCPUs (Intel Xeon Platinum 8375C).", "Our DFT code, r²SCAN DFPT Γ-point phonons with their ground state (10 atoms, 49 k-points): 49 min on 4 vCPUs (AMD EPYC).", "pydefect, finite-size charge corrections, 7 runs: 2 to 3 s each on 4 vCPUs, summing to 16 s.", "Its runs, timed or not, include those on the perfect crystal, and any on an element, but not those behind its hull of competing phases."]}}